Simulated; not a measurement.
{"series": "Knocking the modifier's own atom off bare Al(110), along the normal (24 in the cell, or 26.7 per nm²)", "what_changes": "the modifier, and with it the site", "about": "These values are gathered from the members' own records, and the series may have further members that aren't given here. A pair of members is compared in the methods that have both. The methods disagree on it if two put it in opposite orders, each by more than any stated margin, and it's otherwise too close to tell if one is within that margin. Signs are counted likewise. A percentage is null where the mean size is within the margin. Agreement between methods doesn't show that they're right.", "quantities": [{"quantity": "the least kick that takes it off, in eV", "methods_and_checks": ["Molecular dynamics in r²SCAN in VASP, on few k-points, with each threshold found to within 3%. Where surfaces are compared, each has one site, chosen for its few bonds to the host, and beside a foreign atom if any is. It needn't be the easiest site. A group's atoms all get the same velocity, and the threshold for a recoil of just one of them could be quite different. A sample was searched again in other functionals. Three thresholds in r²SCAN were checked against electron-beam damage. A threshold's largest part is the energy to free an atom, which was checked by 24 elements' cohesive energies, without zero-point or spin–orbit terms. In r²SCAN those are a mean of 0.36 eV (6%) off, and the differences between elements 0.51 eV (25%), of which 94% have the right sign. The three thresholds meet the marks that were set beforehand, but those differences miss theirs, of 20%, so a comparison between elemental solids is rough."], "members": [{"member": "added F: F from atom 71, with 2 bonds to Al", "note": "Its own record lists doubts.", "r²SCAN": 9.02}, {"member": "added O: O from atom 83, with 2 bonds to Al", "r²SCAN": 10.3}]}, {"quantity": "the frozen removal energy, in eV", "methods_and_checks": ["In VASP, on few k-points. The energy to take the kicked atoms far away with every atom frozen, theirs and the slab's, as single points on the r²SCAN structure. The slab and the free atoms are each neutral, and each the lowest that a few starting spins led to. The other methods start from r²SCAN's electronic states, and only rVV10 has long-range dispersion. Nothing relaxes, so it's more than a desorption energy. It can't be measured."], "members": [{"member": "added F: F from atom 71, with 2 bonds to Al", "note": "Its own record lists doubts.", "r²SCAN": 7.87, "r²SCAN+rVV10": 7.96, "PBEsol": 8.02, "RPBE": 7.26}, {"member": "added O: O from atom 83, with 2 bonds to Al", "r²SCAN": 8.98, "r²SCAN+rVV10": 9.01, "PBEsol": 9.15, "RPBE": 8.38}], "agreement": {"margin": 0.1, "all methods": {"on_each_member's_sign": {"agree": 2, "disagree": 0}, "on_each_pair's_order": {"agree": 1, "disagree": 0}}, "r²SCAN+rVV10 against r²SCAN": {"on_each_member's_sign": {"agree": 2, "disagree": 0}, "on_each_pair's_order": {"agree": 1, "disagree": 0}, "mean_difference": 0.06, "mean_absolute_difference_as_percent_of_the_mean_size": 0.7, "mean_absolute_difference_in_changes_between_members_as_percent_of_their_mean_size": 5.4}, "PBEsol against r²SCAN": {"on_each_member's_sign": {"agree": 2, "disagree": 0}, "on_each_pair's_order": {"agree": 1, "disagree": 0}, "mean_difference": 0.16, "mean_absolute_difference_as_percent_of_the_mean_size": 1.9, "mean_absolute_difference_in_changes_between_members_as_percent_of_their_mean_size": 1.8}, "RPBE against r²SCAN": {"on_each_member's_sign": {"agree": 2, "disagree": 0}, "on_each_pair's_order": {"agree": 1, "disagree": 0}, "mean_difference": -0.605, "mean_absolute_difference_as_percent_of_the_mean_size": 7.2, "mean_absolute_difference_in_changes_between_members_as_percent_of_their_mean_size": 0.9}}}]}